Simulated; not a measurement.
{"step": "Zn(C2H5)* + MoOCl4* → Zn(C2H5)Cl* + MoOCl3*", "face": "Mo(110)", "about": "Part of a network of reactions for the thermal atomic layer deposition of Mo on itself. The slab was cut from the crystal at rev-vdW-DF2's lattice (a = 3.149 Å), and is 6.7 Å thick, with its lowest 50% of atoms held. In rev-vdW-DF2's tests of this slab with Cl, CO and an adatom, a finer k-mesh than the energies' moved an energy of adsorption by up to 0.03 eV (1.5%), a wider cell (where the site was the same) by 0.02 eV (0.8%), and more held layers by 0.02 eV (0.9%), where the percentages are of those energies' mean size. ", "method": "Plane-wave PAW DFT in our DFT code. rev-vdW-DF2 made the structures and vibrations, from starts that learned potentials proposed, and r²SCAN+rVV10, optB88-vdW and RPBE are single points on those structures. optB88-vdW is close kin to rev-vdW-DF2, so their agreement shows little, and RPBE has no dispersion, so it binds large fragments too weakly. A star marks what is adsorbed. Each fragment is alone in its cell on a clean face, where a film that grows is crowded and rough. Energies are electronic, with no zero-point energy unless they say so. The slab is Mo64, with its lowest 32 atoms held, in a cell of 1.12 nm² by 25 Å, with a dipole correction. Its k-mesh is 2×2 shifted for structures and 3×3 for energies, which are extrapolated from a Gaussian smearing of 0.2 eV. Each energy had a search for lower electronic states. rev-vdW-DF2's also tested for a magnet, and the other methods have spin only where it found one. Reactants and products are each at their lowest found, and apart, from runs that aren't among those timed here. For a metal complex that any cycle doses, a whole silane, H2, O2, O3 and N2O, that is only among the forms in which it lands from the gas.", "search": "The learned potential PET-MAD began 36 scans and 80 guesses with the bonds half made, and refined the lowest.", "known_errors": ["Against 9 binding energies of H, O and small molecules on Ru, Rh and Ir, derived from measurements, the mean absolute error was 0.33 eV (29% of the mean size) in rev-vdW-DF2, 0.49 (43%) in r²SCAN+rVV10, 0.33 (29%) in optB88-vdW and 0.29 (25%) in RPBE. In rev-vdW-DF2, all of them were too strong. RPBE's error is mostly that of NH₃ and two alkanes, which it binds too weakly or not at all. In rev-vdW-DF2, 7 differences between them of over 0.2 eV (0.61 on average) were 25% off, and 100% had the right sign. So rev-vdW-DF2 missed our pass mark (0.2 eV and 25%, with differences under 50% off and 85% right in sign). Trends between faces are barely tested. No measured case had a halogen, a precursor or a large ligand, or was on Mo or a compound.", "In all 26 whole reactions that were checked against tabulated enthalpies (of metal halides, carbonyls and RuO₄), all four methods put the way from the gaseous precursor to the film too far uphill, by a mean 1.6 to 1.9 eV a molecule (47% to 57% of the mean size). Their spread doesn't show this error, and how it's shared among the steps is unknown.", "A random 162 steps were searched again on PET-MAD alone, about three times as hard and from another seed. In rev-vdW-DF2 its top was over 0.1 eV lower (about 14% of a typical barrier) in 24, and that much higher in 11. Only 10 of the lower ones were converged saddles that lead to the products, and those were at most 0.5 eV lower.", "As a test of the program alone, VASP made r²SCAN+rVV10 single points on the same structures for 1099 steps of smaller fragments without spin. Its barriers differed from our DFT code's by a mean 0.004 eV (0.6% of their mean size), and by at most 0.03."], "outcome": "Its barrier is unknown, which doesn't show that the step is slow. The search with the potential found no path from these reactants to these products.", "notes": ["Zn(C2H5)Cl* has no energy, as it relaxed to Zn(C2H5)* + Cl*."], "run_times": ["a search for a fragment's poses with the learned potential PET-MAD (72 atoms): 398 s on 16 vCPUs (AMD EPYC).", "a search for a step's saddles with the learned potential PET-MAD (78 atoms): 1,444 s on 16 vCPUs (AMD EPYC)."]}